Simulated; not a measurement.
{"formula": "La3Ir3Si2", "space_group": "Pnma", "property": "electric field gradients and quadrupole couplings", "method": {"name": "r²SCAN", "program": "dft", "known_error": "These runs use's own PAW data, which differ from the ground state's."}, "notes": ["The gradients are for atoms at rest. Vzz is the tensor's principal value of largest size. A coupling is the size of eQVzz/h, for the isotope's tabulated quadrupole moment Q (Stone, IAEA, INDC(NDS)-0833, 2021). A site's number counts its element's sites in the structure's order.", "Spin–orbit coupling is left out, which can move the gradients at and beside Ir. In our tests it moved some heavy elements' by next to nothing, and Bi's in Bi₂Se₃ by over half."], "caution": "Some of these results are doubtful; see the notes after them.", "structure": {"cell": {"a": 7.821, "b": 14.907, "c": 5.95}, "sites": [["La", "4c", 0.1605, 0.25, 0.1052], ["La", "8d", 0.0225, 0.1085, 0.645], ["Ir", "4c", 0.3181, 0.25, 0.5433], ["Ir", "8d", 0.1561, 0.0405, 0.1043], ["Si", "8d", 0.1352, 0.5938, 0.8673]], "relaxed_in": "r²SCAN", "starting_structure": "a calculated one from the Alexandria database"}, "values": {"sites": {"La1": {"Vzz_1e21_V_per_m2": -15.0, "asymmetry": 0.3, "isotope": "139La", "quadrupole_coupling_size_MHz": 74.7, "highest_NQR_line_MHz": 15.9}, "La2": {"Vzz_1e21_V_per_m2": -11.2, "asymmetry": 0.86, "isotope": "139La", "quadrupole_coupling_size_MHz": 55.6, "highest_NQR_line_MHz": 11.0}, "Ir1": {"Vzz_1e21_V_per_m2": 40.9, "asymmetry": 0.99, "isotope": "191Ir", "quadrupole_coupling_size_MHz": 808, "highest_NQR_line_MHz": 465}, "Ir2": {"Vzz_1e21_V_per_m2": 31.8, "asymmetry": 0.71, "Vzz_axis": "at 82° to its shortest bond (to Si)", "isotope": "191Ir", "quadrupole_coupling_size_MHz": 628, "highest_NQR_line_MHz": 339}, "Si": {"Vzz_1e21_V_per_m2": -2.34, "asymmetry": 0.69}}}, "ground_state": {"method": "r²SCAN", "program": "dft", "energy_above_hull_meV_per_atom": 16, "magnetic_order": "none"}, "notes_on_the_results": {"notes": ["By Löwdin's projections in the DFT code, Ir1's d orbitals hold 8.09 electrons, and dxy + dx²−y² − (dxz + dyz)/2 − dz² is −0.05, with z along the axis of Vzz; Ir2's d orbitals hold 8.11 electrons, and dxy + dx²−y² − (dxz + dyz)/2 − dz² is −0.20, with z along the axis of Vzz. These counts move charge from anions to cations, so they compare only between sites with like neighbours, and to about 0.03 electron. A positive imbalance makes Vzz more positive, but uneven p orbitals, which aren't counted, often outweigh it.", "The gradient at Ir1 and Ir2 is less sure than the known error says.", "At La1, La2 and Si, a coarser mesh of k-points may change the gradient by up to a quarter, or by 0.04 × 10²¹ V/m² where it is small.", "Where the asymmetry is near 1, Vzz's sign and axis say little."]}, "run_times": {"this_property": ["r²SCAN single point with electric field gradients (32 atoms, 168 k-points): 7.0 min on 4 vCPUs (Intel Xeon).", "r²SCAN single point with electric field gradients on a coarser k-mesh as a check (32 atoms, 80 k-points): 3.8 min on 4 vCPUs (Intel Xeon).", "r²SCAN single point (32 atoms, 140 k-points): 29 s on 16 vCPUs (AMD EPYC).", "Together these used 51 vCPU-minutes."]}}